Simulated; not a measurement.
{"formula": "Cu2HgSiTe2S2", "space_group": "C2", "property": "electric field gradients and quadrupole couplings", "method": {"name": "r²SCAN", "program": "dft", "known_error": "These runs use's own PAW data, which differ from the ground state's."}, "notes": ["The gradients are for atoms at rest. Vzz is the tensor's principal value of largest size. A coupling is the size of eQVzz/h, for the isotope's tabulated quadrupole moment Q (Stone, IAEA, INDC(NDS)-0833, 2021).", "Spin–orbit coupling is left out, which can move the gradients at and beside Hg and Te. In our tests it moved some heavy elements' by next to nothing, and Bi's in Bi₂Se₃ by over half.", "We haven't compared a gradient at Hg with measurement, so the known error doesn't cover it.", "The remaining notes are on the crystal's structure and ground state.", "The ground state's two gaps alone don't show whether spin–orbit coupling has inverted the bands.", "r²SCAN puts Cu's and Ag's filled d levels too high, so such a compound's gap is typically 0.6 to 1.1 eV too narrow, and can close."], "structure": {"cell": {"a": 12.314, "b": 5.816, "c": 5.8, "beta": 116.01}, "sites": [["Cu", "4c", 0.2499, 0, 0.3033], ["Hg", "2a", 0, 0.5007, 0], ["Si", "2b", 0, 0.0482, 0.5], ["Te", "4c", 0.1412, 0.7927, 0.861], ["S", "4c", 0.1261, 0.2376, 0.4032]], "relaxed_in": "r²SCAN", "starting_structure": "a calculated one from the Open Quantum Materials Database"}, "values": {"sites": {"Cu": {"Vzz_1e21_V_per_m2": -2.24, "asymmetry": 0.52, "isotope": "63Cu", "quadrupole_coupling_size_MHz": 11.9, "highest_NQR_line_MHz": 6.21}, "Hg": {"Vzz_1e21_V_per_m2": 13.1, "asymmetry": 0.5, "Vzz_axis": "at 43° to its shortest bond (to S)", "isotope": "201Hg", "quadrupole_coupling_size_MHz": 123, "highest_NQR_line_MHz": 64.0}, "Si": {"Vzz_1e21_V_per_m2": -0.53, "asymmetry": 0.3}, "Te": {"Vzz_1e21_V_per_m2": 35.2, "asymmetry": 0.76}, "S": {"Vzz_1e21_V_per_m2": 9.05, "asymmetry": 0.54, "isotope": "33S", "quadrupole_coupling_size_MHz": 15.2, "highest_NQR_line_MHz": 7.96}}}, "ground_state": {"method": "r²SCAN", "program": "dft", "energy_above_hull_meV_per_atom": 76, "magnetic_order": "none"}, "run_times": {"this_property": ["r²SCAN single point with electric field gradients (8 atoms, 216 k-points): 26 s on 4 vCPUs (Intel Xeon)."]}}